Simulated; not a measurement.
{"formula": "Ca3Ni8Zn", "space_group": "R3m", "property": "Bader charges", "method": {"name": "r²SCAN, with Bader's analysis of the density", "program": "our DFT code", "known_error": "In our tests on over 100 crystals, our DFT code's and VASP's mean charges of an element differed by 0.01 e in the median, and by about 0.3 e at most, in perchlorates, where our DFT code's match a calculation with all the electrons."}, "notes": ["Sites are numbered by element in the order of the structure's list, and are given only where an element's atoms differ by 0.05 e or more.", "A Bader charge is not an oxidation state: in a salt it's usually smaller, and in an alloy it also counts how the atoms share the space.", "Our own script averages the atoms' charges, and gives any maximum of the density on a bond between two like atoms of a non-metal or metalloid to those atoms.", "Electrons between the atoms, as in an electride, count as an atom's unless the density has a maximum there."], "caution": "The crystal's structure or ground state is in some doubt; see the notes after the results.", "values": {"mean_charges_e": {"Ca": 1.26, "Ni": -0.49, "Zn": 0.13}, "charges_of_unlike_sites_e": {"Ni1": -0.37, "Ni2": -0.61, "Ni3": -0.46, "Ni4": -0.51}, "mean_basin_volumes_Å3": {"Ca": 12.0, "Ni": 14.9, "Zn": 14.9}}, "structure": {"cell": {"a": 4.932, "c": 24.246}, "sites": [["Ca", "3a", 0, 0, 0], ["Ca", "3a", 0, 0, 0.1278], ["Ca", "3a", 0, 0, 0.5082], ["Ni", "3a", 0, 0, 0.3149], ["Ni", "3a", 0, 0, 0.8157], ["Ni", "9b", 0.1656, 0.8344, 0.9017], ["Ni", "9b", 0.1699, 0.8301, 0.396], ["Zn", "3a", 0, 0, 0.6302]], "relaxed_in": "r²SCAN", "starting_structure": "a calculated one from the Alexandria database"}, "ground_state": {"method": "r²SCAN", "program": "our DFT code", "energy_above_hull_meV_per_atom": 45, "magnetic_order": "ferromagnetic", "kind_of_order_is_decided_in_this_method": false}, "notes_on_the_results": {"notes": ["The remaining notes are on the crystal's structure and ground state.", "The magnetic order is undecided, since the lowest states are too close to rank with confidence. DFT often gives a metal weak moments that the real one lacks, so this one's may not be real."]}, "run_times": {"this_property": ["Our DFT code, r²SCAN single point with Bader charges (12 atoms, 512 k-points, spin-polarised): 65 s on 16 vCPUs (AMD EPYC)."]}}